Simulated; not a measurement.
{"material": "amorphous AlLuO₃ on InAs", "family": "amorphous insulators on silicon, germanium and other cubic channels", "design": {"channel": "InAs", "host": "Al", "guest": "Lu", "share": 0.5, "nitrogen": 0}, "what": "one periodic stack of amorphous AlLuO₃ and InAs(001), with two interfaces", "formula": "Al33In48Lu33As40O111", "method": "A stack is periodic, with two abrupt interfaces on InAs(001), and has no native oxide, interlayer, hydrogen or fixed charge. Both of the channel's faces end in In. The insulator has just enough extra anions to take the electrons of the faces' cut bonds. The insulator was melted and quenched between the faces by the learned potential PET-MAD, with every mass set to 25 u, under restraints that keep the channel whole, its back bonds free of anions, the anions apart and the film unpolarised. Then r²SCAN relaxed it for up to about eight steps at one k-point, with the channel's inner planes held, and lined up the two sides by the potentials at their atoms. The insulator's edges are medians over 6 cells of the glass alone, which PET-MAD quenched and r²SCAN relaxed. They are from PBE0 with 1/ε∞ of exact exchange, in one snapshot of PET-MAD's zero-point and 300 K vibrations. The channel's edges are HSE06's at r²SCAN's lattice, with the valence edge raised as spin–orbit coupling raises r²SCAN's. The code is our DFT code, but for the channel's lattice and spin–orbit shift and the glass's ε∞, which are VASP's.", "check_against_measurements": {"summary": "This method failed its check, against internal photoemission from one group on 12 channels and photoemission from seven groups on silicon. Between channels, a change in the insulator's conduction edge over the channel's valence edge was 0.68 eV off (root mean square), where 0.5 was allowed and predicting no change gives 0.70. A change of insulator was 0.69 eV off for electrons, against 0.64, and 0.87 for holes, against 0.92. Without silica, both were about twice as far off as predicting no change. Against internal photoemission, the conduction edges of insulators other than silica lay 0.5 eV too low on silicon, on average, and 0.5 eV too high on germanium. Barriers for holes were 0.7 eV too high on average, and Al₂O₃'s and HfO₂'s on silicon 0.9 to 2.3 eV too high. Nine of the alloy channels weren't compared, SiGe among them. The channel's gap, which the barrier for electrons subtracts, is unchecked, as are the density, the permittivity and the bonds.", "properties": {}}, "caveats": ["The potential feels no long-range field, and it sets where the ions near the interface end up, and so the interface's dipole. Melting eight pairs again in r²SCAN moved their mean barriers by up to 0.7 eV, and the standard errors leave that out.", "A stack has a gap if r²SCAN gives it over 0.3 eV at its one k-point. The others are averaged in, and the mean is unsound if they are the majority.", "By our own rule, a cell is partly crystallised if its cations' strongest Bragg peak is over half a perfect crystal's. Glassy ones have 0.15 to 0.4 of it, and some lie between.", "The hybrid's gaps of these glasses can miss those of real films by about 2 eV either way. Silica's is 9.9 eV against a measured 8.9 (Afanas'ev and Stesmans, 2000)."], "against_photoemission": "This very pair wasn't compared. In the check's Al₂O₃ on InAs, the insulator's conduction edge over the channel's valence edge is 0.26 eV above one group's measured value, and the barrier for holes is 0.80 eV above what follows from that group's gap of the insulator. This design may miss by another amount.", "this_stack": {"electron_barrier_ev": 3.427, "hole_barrier_ev": 2.734, "r2scan_gap_at_one_k_point_ev": 1.289}, "mean_of_all_stacks": {"electron_barrier_ev": 3.358, "hole_barrier_ev": 2.803, "percent_with_a_gap": 100.0}, "partly_crystallised": false, "strongest_bragg_peak_of_the_cations": 0.212, "mean_atom_of_the_channel_faces": {"bonds_to_insulator_anions": 2.125, "bonds_to_insulator_cations": 0.188, "bonds_along_the_face": 0.0, "share_with_under_four_bonds": 0.0}, "largest_force_left_ev_angstrom": 0.252, "quench_ps": 13.8, "structure_from_learned_potential": {"lattice_angstrom": [[12.219, 0.0, 0.0], [0.0, 12.219, 0.0], [0.0, 0.0, 33.13]], "sites_fractional": [["In", 0.9944, 0.0042, 0.4583], ["In", 0.2497, 0.2742, 0.4532], ["In", 0.9917, 0.5023, 0.4477], ["In", 0.2616, 0.8048, 0.4639], ["In", 0.4927, 0.0027, 0.4575], ["In", 0.7865, 0.3022, 0.463], ["In", 0.4689, 0.4993, 0.4677], ["In", 0.7693, 0.7935, 0.462], ["As", 0.1245, 0.3825, 0.4055], ["As", 0.379, 0.1391, 0.4136], ["As", 0.129, 0.8929, 0.412], ["As", 0.3668, 0.6429, 0.4212], ["As", 0.6236, 0.3939, 0.4201], ["As", 0.8687, 0.1386, 0.4179], ["As", 0.6227, 0.879, 0.4141], ["As", 0.8627, 0.6398, 0.4144], ["In", 0.9971, 0.2461, 0.3669], ["In", 0.2589, 0.0099, 0.367], ["In", 0.0036, 0.7552, 0.3692], ["In", 0.2601, 0.5128, 0.3678], ["In", 0.5113, 0.2621, 0.3695], ["In", 0.7519, 0.0049, 0.3689], ["In", 0.4994, 0.7473, 0.3695], ["In", 0.7477, 0.5033, 0.3686], ["As", 0.125, 0.125, 0.3227], ["As", 0.375, 0.375, 0.3227], ["As", 0.125, 0.625, 0.3227], ["As", 0.375, 0.875, 0.3227], ["As", 0.625, 0.125, 0.3227], ["As", 0.875, 0.375, 0.3227], ["As", 0.625, 0.625, 0.3227], ["As", 0.875, 0.875, 0.3227], ["In", 0.0, 0.0, 0.2766], ["In", 0.25, 0.25, 0.2766], ["In", 0.0, 0.5, 0.2766], ["In", 0.25, 0.75, 0.2766], ["In", 0.5, 0.0, 0.2766], ["In", 0.75, 0.25, 0.2766], ["In", 0.5, 0.5, 0.2766], ["In", 0.75, 0.75, 0.2766], ["As", 0.125, 0.375, 0.2305], ["As", 0.375, 0.125, 0.2305], ["As", 0.125, 0.875, 0.2305], ["As", 0.375, 0.625, 0.2305], ["As", 0.625, 0.375, 0.2305], ["As", 0.875, 0.125, 0.2305], ["As", 0.625, 0.875, 0.2305], ["As", 0.875, 0.625, 0.2305], ["In", 0.0, 0.25, 0.1844], ["In", 0.25, 0.0, 0.1844], ["In", 0.0, 0.75, 0.1844], ["In", 0.25, 0.5, 0.1844], ["In", 0.5, 0.25, 0.1844], ["In", 0.75, 0.0, 0.1844], ["In", 0.5, 0.75, 0.1844], ["In", 0.75, 0.5, 0.1844], ["As", 0.125, 0.125, 0.1383], ["As", 0.375, 0.375, 0.1383], ["As", 0.125, 0.625, 0.1383], ["As", 0.375, 0.875, 0.1383], ["As", 0.625, 0.125, 0.1383], ["As", 0.875, 0.375, 0.1383], ["As", 0.625, 0.625, 0.1383], ["As", 0.875, 0.875, 0.1383], ["In", 0.9984, 0.9993, 0.0962], ["In", 0.2622, 0.2478, 0.0908], ["In", 0.9955, 0.5042, 0.0918], ["In", 0.252, 0.7456, 0.092], ["In", 0.4947, 0.0084, 0.0915], ["In", 0.7449, 0.2548, 0.0933], ["In", 0.4937, 0.5052, 0.0898], ["In", 0.7469, 0.7501, 0.0914], ["As", 0.124, 0.3719, 0.048], ["As", 0.3959, 0.1428, 0.0395], ["As", 0.1331, 0.8895, 0.0524], ["As", 0.365, 0.6204, 0.0393], ["As", 0.6223, 0.3749, 0.0435], ["As", 0.8524, 0.1028, 0.0532], ["As", 0.6159, 0.8759, 0.0458], ["As", 0.867, 0.6235, 0.0422], ["In", 0.0027, 0.2126, 0.0202], ["In", 0.2404, 0.0302, 0.0043], ["In", 0.015, 0.7568, 0.0113], ["In", 0.2076, 0.5048, 0.9942], ["In", 0.5731, 0.2266, 0.9871], ["In", 0.7399, 0.9891, 0.9966], ["In", 0.4476, 0.8002, 0.0042], ["In", 0.7394, 0.4943, 0.9941], ["O", 0.1227, 0.7897, 0.7095], ["O", 0.0933, 0.5408, 0.4959], ["Al", 0.518, 0.7039, 0.8544], ["Al", 0.4124, 0.4505, 0.6713], ["O", 0.4704, 0.5873, 0.6641], ["Lu", 0.1907, 0.762, 0.8529], ["Lu", 0.3958, 0.9629, 0.5485], ["O", 0.3568, 0.9319, 0.4864], ["Lu", 0.846, 0.0701, 0.9053], ["Al", 0.8691, 0.3264, 0.6812], ["O", 0.9768, 0.251, 0.6595], ["Lu", 0.3035, 0.5576, 0.7778], ["O", 0.2024, 0.2483, 0.6713], ["O", 0.132, 0.3897, 0.8285], ["Lu", 0.7672, 0.3727, 0.5746], ["O", 0.5176, 0.2853, 0.9328], ["O", 0.9766, 0.6055, 0.669], ["O", 0.3237, 0.4213, 0.6314], ["O", 0.3629, 0.372, 0.4841], ["O", 0.5928, 0.2529, 0.7562], ["O", 0.1148, 0.0706, 0.6318], ["O", 0.6868, 0.0742, 0.6531], ["O", 0.5473, 0.7064, 0.6019], ["Al", 0.408, 0.685, 0.626], ["Al", 0.5994, 0.2009, 0.8115], ["O", 0.4465, 0.8298, 0.855], ["O", 0.4196, 0.1344, 0.5391], ["O", 0.6136, 0.1572, 0.8654], ["Lu", 0.781, 0.8062, 0.739], ["Al", 0.7256, 0.0693, 0.6027], ["O", 0.75, 0.2747, 0.7003], ["O", 0.8315, 0.9738, 0.5921], ["Al", 0.2907, 0.0434, 0.8449], ["O", 0.3973, 0.041, 0.8848], ["Lu", 0.3338, 0.2892, 0.5428], ["O", 0.7108, 0.935, 0.839], ["O", 0.1047, 0.4228, 0.6314], ["O", 0.2186, 0.4096, 0.5669], ["O", 0.9064, 0.497, 0.9163], ["O", 0.3959, 0.5705, 0.5838], ["O", 0.3028, 0.983, 0.7968], ["Lu", 0.0415, 0.9758, 0.8434], ["O", 0.7049, 0.3142, 0.5164], ["O", 0.385, 0.0168, 0.6322], ["Lu", 0.4742, 0.6997, 0.7173], ["O", 0.8874, 0.0789, 0.8426], ["Lu", 0.3994, 0.067, 0.7511], ["Al", 0.2536, 0.5298, 0.5983], ["O", 0.1707, 0.2395, 0.5101], ["Lu", 0.0615, 0.3893, 0.5313], ["Lu", 0.332, 0.5492, 0.892], ["O", 0.6838, 0.1155, 0.9609], ["Al", 0.135, 0.6824, 0.9351], ["O", 0.3161, 0.4354, 0.7132], ["O", 0.7628, 0.3732, 0.9512], ["O", 0.262, 0.7374, 0.9147], ["O", 0.055, 0.0597, 0.7094], ["O", 0.7277, 0.1479, 0.7952], ["Lu", 0.1409, 0.6294, 0.6903], ["O", 0.7288, 0.5203, 0.7854], ["O", 0.8052, 0.6873, 0.614], ["Al", 0.266, 0.3328, 0.8341], ["Al", 0.9156, 0.0254, 0.7257], ["O", 0.2982, 0.9574, 0.7142], ["Lu", 0.2206, 0.8555, 0.7586], ["O", 0.022, 0.1031, 0.9005], ["O", 0.9068, 0.424, 0.7205], ["O", 0.9013, 0.1636, 0.7392], ["O", 0.5163, 0.5311, 0.7411], ["O", 0.261, 0.6443, 0.6386], ["Lu", 0.5854, 0.1981, 0.5387], ["Al", 0.5122, 0.4907, 0.5649], ["O", 0.1907, 0.5303, 0.9307], ["O", 0.2291, 0.2081, 0.9371], ["O", 0.7101, 0.2027, 0.5844], ["O", 0.6411, 0.4869, 0.5908], ["Lu", 0.4616, 0.361, 0.7501], ["O", 0.9033, 0.8929, 0.8758], ["O", 0.2486, 0.2036, 0.5952], ["O", 0.9512, 0.5386, 0.8188], ["Al", 0.0836, 0.1623, 0.6716], ["Lu", 0.3649, 0.8771, 0.9142], ["Lu", 0.1022, 0.1266, 0.5553], ["O", 0.6916, 0.6107, 0.9481], ["O", 0.8753, 0.6524, 0.744], ["O", 0.6105, 0.3479, 0.827], ["O", 0.1024, 0.8426, 0.8065], ["O", 0.8478, 0.3933, 0.6348], ["Lu", 0.5995, 0.198, 0.6913], ["Al", 0.5923, 0.6983, 0.9255], ["O", 0.9683, 0.2569, 0.9621], ["O", 0.7075, 0.4962, 0.8737], ["Al", 0.6546, 0.575, 0.7426], ["O", 0.9695, 0.71, 0.5426], ["O", 0.1357, 0.655, 0.9889], ["Lu", 0.545, 0.9949, 0.8518], ["O", 0.1486, 0.5568, 0.7487], ["O", 0.9378, 0.4612, 0.5724], ["O", 0.5214, 0.8338, 0.5293], ["O", 0.4833, 0.6288, 0.9008], ["Al", 0.8746, 0.5587, 0.7026], ["O", 0.6301, 0.7183, 0.7451], ["O", 0.5222, 0.0388, 0.7051], ["O", 0.8342, 0.2517, 0.8915], ["O", 0.6436, 0.7501, 0.8776], ["Lu", 0.9135, 0.8761, 0.5405], ["O", 0.747, 0.844, 0.5231], ["Lu", 0.9888, 0.2312, 0.8516], ["Al", 0.7879, 0.5757, 0.9072], ["Al", 0.0881, 0.1858, 0.9388], ["O", 0.5195, 0.8061, 0.9473], ["O", 0.5155, 0.587, 0.5224], ["Al", 0.9066, 0.8208, 0.922], ["O", 0.5025, 0.3433, 0.6832], ["O", 0.0333, 0.3355, 0.8993], ["O", 0.0963, 0.101, 0.9854], ["O", 0.6105, 0.9854, 0.5841], ["O", 0.4931, 0.3517, 0.5549], ["O", 0.8988, 0.9112, 0.6924], ["Al", 0.7905, 0.0277, 0.8095], ["Lu", 0.0732, 0.9102, 0.668], ["O", 0.8354, 0.7115, 0.8977], ["O", 0.3382, 0.9131, 0.9765], ["O", 0.0772, 0.6703, 0.8849], ["O", 0.504, 0.0912, 0.8028], ["Al", 0.8489, 0.6142, 0.7954], ["O", 0.2747, 0.6151, 0.837], ["O", 0.8322, 0.9245, 0.9492], ["Lu", 0.8321, 0.8479, 0.6367], ["O", 0.9177, 0.861, 0.4742], ["Al", 0.216, 0.3277, 0.6238], ["O", 0.1434, 0.6188, 0.5754], ["O", 0.9304, 0.3749, 0.4837], ["O", 0.4334, 0.8055, 0.6653], ["Lu", 0.3672, 0.2231, 0.9044], ["Al", 0.4814, 0.7123, 0.5537], ["O", 0.6908, 0.8266, 0.6748], ["Al", 0.6345, 0.4928, 0.8281], ["Al", 0.0242, 0.1982, 0.7658], ["Al", 0.2432, 0.3048, 0.7183], ["O", 0.1816, 0.7671, 0.5169], ["O", 0.3477, 0.2244, 0.7383], ["O", 0.3645, 0.781, 0.579], ["Lu", 0.5707, 0.9442, 0.6545], ["O", 0.3341, 0.7185, 0.752], ["O", 0.2228, 0.8823, 0.6393], ["O", 0.0079, 0.0197, 0.521], ["O", 0.1173, 0.2922, 0.7442], ["O", 0.2284, 0.9899, 0.5679], ["O", 0.9395, 0.2996, 0.7942], ["Lu", 0.6635, 0.3102, 0.8945], ["O", 0.8431, 0.9593, 0.7662], ["O", 0.0717, 0.1174, 0.8056], ["Al", 0.0942, 0.6563, 0.5256], ["O", 0.2781, 0.1898, 0.845], ["O", 0.7281, 0.5595, 0.6955], ["O", 0.0079, 0.2623, 0.5752], ["O", 0.3433, 0.3948, 0.7958], ["Al", 0.8996, 0.3476, 0.9276], ["O", 0.0099, 0.8163, 0.6161], ["Al", 0.3372, 0.9139, 0.6669], ["Al", 0.255, 0.0625, 0.6142], ["Al", 0.9831, 0.3579, 0.6154], ["Lu", 0.7812, 0.2855, 0.7627], ["Lu", 0.9625, 0.6228, 0.6013], ["Lu", 0.6619, 0.6126, 0.6349], ["Lu", 0.0397, 0.4402, 0.7747], ["Al", 0.6331, 0.9207, 0.536], ["O", 0.0233, 0.7858, 0.9485], ["Lu", 0.0465, 0.4999, 0.8752], ["O", 0.2061, 0.9434, 0.8713], ["O", 0.5326, 0.5928, 0.8221], ["O", 0.6042, 0.0384, 0.5048], ["O", 0.3341, 0.3812, 0.8783], ["Al", 0.7748, 0.8048, 0.857], ["O", 0.8015, 0.7416, 0.8103], ["Lu", 0.1923, 0.7967, 0.5856]]}, "structure_after_r2scan": {"lattice_angstrom": [[12.219, 0.0, 0.0], [0.0, 12.219, 0.0], [0.0, 0.0, 33.13]], "sites_fractional": [["In", 0.9959, 0.9949, 0.4557], ["In", 0.2511, 0.2723, 0.4543], ["In", 0.9893, 0.4965, 0.4504], ["In", 0.2717, 0.7952, 0.4637], ["In", 0.4897, 0.0014, 0.4598], ["In", 0.7897, 0.2912, 0.4671], ["In", 0.4738, 0.4892, 0.4709], ["In", 0.7622, 0.7881, 0.4598], ["As", 0.1245, 0.3819, 0.4069], ["As", 0.3772, 0.1356, 0.4144], ["As", 0.1341, 0.8829, 0.4123], ["As", 0.374, 0.6336, 0.4218], ["As", 0.6271, 0.385, 0.4228], ["As", 0.8705, 0.135, 0.4179], ["As", 0.6176, 0.8805, 0.4134], ["As", 0.8617, 0.6336, 0.4151], ["In", 0.9972, 0.2462, 0.3677], ["In", 0.2571, 0.0072, 0.3676], ["In", 0.0017, 0.7518, 0.3701], ["In", 0.2595, 0.5115, 0.3686], ["In", 0.5099, 0.2595, 0.3708], ["In", 0.7514, 0.0045, 0.3694], ["In", 0.4981, 0.7451, 0.3696], ["In", 0.7446, 0.4986, 0.3697], ["As", 0.125, 0.125, 0.3227], ["As", 0.375, 0.375, 0.3227], ["As", 0.125, 0.625, 0.3227], ["As", 0.375, 0.875, 0.3227], ["As", 0.625, 0.125, 0.3227], ["As", 0.875, 0.375, 0.3227], ["As", 0.625, 0.625, 0.3227], ["As", 0.875, 0.875, 0.3227], ["In", 0.0, 0.0, 0.2766], ["In", 0.25, 0.25, 0.2766], ["In", 0.0, 0.5, 0.2766], ["In", 0.25, 0.75, 0.2766], ["In", 0.5, 0.0, 0.2766], ["In", 0.75, 0.25, 0.2766], ["In", 0.5, 0.5, 0.2766], ["In", 0.75, 0.75, 0.2766], ["As", 0.125, 0.375, 0.2305], ["As", 0.375, 0.125, 0.2305], ["As", 0.125, 0.875, 0.2305], ["As", 0.375, 0.625, 0.2305], ["As", 0.625, 0.375, 0.2305], ["As", 0.875, 0.125, 0.2305], ["As", 0.625, 0.875, 0.2305], ["As", 0.875, 0.625, 0.2305], ["In", 0.0, 0.25, 0.1844], ["In", 0.25, 0.0, 0.1844], ["In", 0.0, 0.75, 0.1844], ["In", 0.25, 0.5, 0.1844], ["In", 0.5, 0.25, 0.1844], ["In", 0.75, 0.0, 0.1844], ["In", 0.5, 0.75, 0.1844], ["In", 0.75, 0.5, 0.1844], ["As", 0.125, 0.125, 0.1383], ["As", 0.375, 0.375, 0.1383], ["As", 0.125, 0.625, 0.1383], ["As", 0.375, 0.875, 0.1383], ["As", 0.625, 0.125, 0.1383], ["As", 0.875, 0.375, 0.1383], ["As", 0.625, 0.625, 0.1383], ["As", 0.875, 0.875, 0.1383], ["In", 0.0097, 0.9889, 0.0947], ["In", 0.2589, 0.2424, 0.0907], ["In", 0.9965, 0.5031, 0.0918], ["In", 0.2485, 0.75, 0.0904], ["In", 0.4906, 0.0125, 0.091], ["In", 0.7467, 0.2517, 0.0923], ["In", 0.4956, 0.5011, 0.0902], ["In", 0.7497, 0.7482, 0.0919], ["As", 0.1137, 0.3616, 0.048], ["As", 0.4097, 0.1617, 0.0429], ["As", 0.1516, 0.9022, 0.046], ["As", 0.3693, 0.6172, 0.0407], ["As", 0.6192, 0.3637, 0.0419], ["As", 0.8539, 0.0913, 0.0546], ["As", 0.6159, 0.8737, 0.0477], ["As", 0.8755, 0.6303, 0.0426], ["In", 0.9978, 0.2002, 0.0163], ["In", 0.2816, 0.0624, 0.9924], ["In", 0.0313, 0.7577, 0.0114], ["In", 0.218, 0.4926, 0.9997], ["In", 0.657, 0.2431, 0.9747], ["In", 0.7497, 0.9683, 0.9974], ["In", 0.4558, 0.7935, 0.0043], ["In", 0.7488, 0.4941, 0.0001], ["O", 0.133, 0.7568, 0.7175], ["O", 0.0889, 0.5338, 0.4987], ["Al", 0.5173, 0.6671, 0.8553], ["Al", 0.4294, 0.423, 0.6718], ["O", 0.4858, 0.5622, 0.6652], ["Lu", 0.2041, 0.7274, 0.8558], ["Lu", 0.3895, 0.9481, 0.5517], ["O", 0.3551, 0.9287, 0.4876], ["Lu", 0.8749, 0.063, 0.9192], ["Al", 0.8822, 0.2984, 0.6854], ["O", 0.9951, 0.2264, 0.6651], ["Lu", 0.3239, 0.529, 0.7809], ["O", 0.2213, 0.2231, 0.6785], ["O", 0.1388, 0.3489, 0.8348], ["Lu", 0.7757, 0.3578, 0.5804], ["O", 0.5645, 0.2688, 0.9238], ["O", 0.9951, 0.576, 0.6704], ["O", 0.3423, 0.3889, 0.6305], ["O", 0.3693, 0.3604, 0.4854], ["O", 0.5961, 0.1938, 0.7523], ["O", 0.1352, 0.0402, 0.6457], ["O", 0.7136, 0.0244, 0.6552], ["O", 0.5491, 0.6974, 0.6032], ["Al", 0.4122, 0.6605, 0.629], ["Al", 0.5979, 0.1392, 0.8019], ["O", 0.4364, 0.7858, 0.8544], ["O", 0.4205, 0.1203, 0.5444], ["O", 0.5607, 0.1518, 0.8532], ["Lu", 0.8061, 0.7792, 0.7483], ["Al", 0.7372, 0.0492, 0.6043], ["O", 0.7584, 0.2538, 0.7038], ["O", 0.8437, 0.9595, 0.5897], ["Al", 0.2998, 0.013, 0.8454], ["O", 0.4152, 0.0023, 0.8816], ["Lu", 0.3397, 0.2824, 0.5457], ["O", 0.718, 0.9076, 0.8433], ["O", 0.1226, 0.3948, 0.6329], ["O", 0.227, 0.4081, 0.5624], ["O", 0.9097, 0.4605, 0.9143], ["O", 0.4049, 0.5535, 0.5863], ["O", 0.3233, 0.9554, 0.7978], ["Lu", 0.0512, 0.9456, 0.848], ["O", 0.7196, 0.2858, 0.5224], ["O", 0.3802, 0.9851, 0.6283], ["Lu", 0.4925, 0.673, 0.7181], ["O", 0.8965, 0.0544, 0.8536], ["Lu", 0.4131, 0.0337, 0.7466], ["Al", 0.262, 0.5083, 0.6006], ["O", 0.1762, 0.2313, 0.5104], ["Lu", 0.0664, 0.3816, 0.5344], ["Lu", 0.3404, 0.512, 0.8963], ["O", 0.7154, 0.0908, 0.9561], ["Al", 0.1415, 0.6565, 0.9378], ["O", 0.338, 0.4064, 0.7155], ["O", 0.7872, 0.3567, 0.9642], ["O", 0.2675, 0.7121, 0.9188], ["O", 0.0625, 0.0441, 0.7217], ["O", 0.7402, 0.133, 0.8079], ["Lu", 0.1576, 0.6006, 0.6947], ["O", 0.748, 0.5045, 0.7843], ["O", 0.8207, 0.6826, 0.6119], ["Al", 0.2783, 0.3003, 0.8356], ["Al", 0.9204, 0.0009, 0.7332], ["O", 0.2975, 0.9309, 0.7139], ["Lu", 0.2395, 0.8244, 0.7623], ["O", 0.0548, 0.0782, 0.901], ["O", 0.9221, 0.399, 0.7238], ["O", 0.8991, 0.1384, 0.7436], ["O", 0.5424, 0.5028, 0.741], ["O", 0.2759, 0.6026, 0.6452], ["Lu", 0.5894, 0.1805, 0.5448], ["Al", 0.5238, 0.4789, 0.5673], ["O", 0.1987, 0.5034, 0.9354], ["O", 0.2752, 0.1504, 0.9347], ["O", 0.706, 0.1872, 0.5943], ["O", 0.6535, 0.4787, 0.5921], ["Lu", 0.4873, 0.3314, 0.7521], ["O", 0.9152, 0.8519, 0.8747], ["O", 0.2448, 0.1883, 0.5979], ["O", 0.9666, 0.5077, 0.8222], ["Al", 0.1, 0.1401, 0.6814], ["Lu", 0.3646, 0.855, 0.9156], ["Lu", 0.1067, 0.1171, 0.5518], ["O", 0.6946, 0.5786, 0.9469], ["O", 0.8991, 0.6262, 0.7468], ["O", 0.627, 0.3353, 0.8112], ["O", 0.1212, 0.8134, 0.8101], ["O", 0.8611, 0.3611, 0.6383], ["Lu", 0.6155, 0.1661, 0.6872], ["Al", 0.5972, 0.6708, 0.9254], ["O", 0.9308, 0.194, 0.9597], ["O", 0.7132, 0.4688, 0.8693], ["Al", 0.6775, 0.5528, 0.74], ["O", 0.0003, 0.7219, 0.548], ["O", 0.1377, 0.6366, 0.9918], ["Lu", 0.5421, 0.9306, 0.8453], ["O", 0.1673, 0.5201, 0.7524], ["O", 0.9486, 0.4494, 0.5778], ["O", 0.5151, 0.8232, 0.5319], ["O", 0.4909, 0.5945, 0.9019], ["Al", 0.8943, 0.5339, 0.7046], ["O", 0.6524, 0.6961, 0.7447], ["O", 0.5205, 0.0114, 0.6956], ["O", 0.8414, 0.2405, 0.8901], ["O", 0.6432, 0.7231, 0.8761], ["Lu", 0.9118, 0.8687, 0.5373], ["O", 0.7435, 0.8307, 0.5212], ["Lu", 0.0028, 0.2046, 0.8537], ["Al", 0.791, 0.5427, 0.9061], ["Al", 0.1266, 0.1695, 0.9335], ["O", 0.5241, 0.7786, 0.9472], ["O", 0.5191, 0.576, 0.5245], ["Al", 0.9137, 0.7913, 0.9225], ["O", 0.5189, 0.3138, 0.6841], ["O", 0.0575, 0.2967, 0.9122], ["O", 0.1228, 0.1249, 0.9853], ["O", 0.6192, 0.9731, 0.5839], ["O", 0.5032, 0.3402, 0.5552], ["O", 0.9049, 0.8872, 0.7005], ["Al", 0.802, 0.0067, 0.8191], ["Lu", 0.0886, 0.8823, 0.6777], ["O", 0.835, 0.6817, 0.9007], ["O", 0.3541, 0.9114, 0.9765], ["O", 0.0866, 0.6355, 0.8876], ["O", 0.542, 0.0097, 0.791], ["Al", 0.8691, 0.5863, 0.7977], ["O", 0.284, 0.5762, 0.841], ["O", 0.8501, 0.8999, 0.952], ["Lu", 0.8424, 0.8417, 0.6396], ["O", 0.9111, 0.856, 0.471], ["Al", 0.2305, 0.3003, 0.633], ["O", 0.1547, 0.6079, 0.5793], ["O", 0.9325, 0.3678, 0.4857], ["O", 0.4398, 0.78, 0.6675], ["Lu", 0.4171, 0.1869, 0.8966], ["Al", 0.4763, 0.699, 0.5564], ["O", 0.6899, 0.7854, 0.6668], ["Al", 0.6444, 0.4766, 0.822], ["Al", 0.0335, 0.1619, 0.767], ["Al", 0.2628, 0.2798, 0.7258], ["O", 0.2042, 0.7485, 0.5167], ["O", 0.3665, 0.1955, 0.7433], ["O", 0.3593, 0.7627, 0.5823], ["Lu", 0.576, 0.9074, 0.6486], ["O", 0.3536, 0.6891, 0.7542], ["O", 0.2265, 0.8339, 0.6447], ["O", 0.0094, 0.0105, 0.5182], ["O", 0.1313, 0.2597, 0.7487], ["O", 0.2175, 0.9758, 0.5711], ["O", 0.9493, 0.2696, 0.7967], ["Lu", 0.6741, 0.2794, 0.8736], ["O", 0.8565, 0.938, 0.7758], ["O", 0.075, 0.0869, 0.8095], ["Al", 0.1117, 0.6456, 0.5286], ["O", 0.2949, 0.1583, 0.8452], ["O", 0.7515, 0.5413, 0.694], ["O", 0.0119, 0.2454, 0.5763], ["O", 0.3516, 0.3616, 0.7959], ["Al", 0.9034, 0.3168, 0.9312], ["O", 0.0161, 0.7987, 0.6268], ["Al", 0.3418, 0.8867, 0.6666], ["Al", 0.2547, 0.05, 0.6165], ["Al", 0.9966, 0.336, 0.6186], ["Lu", 0.7873, 0.2634, 0.7673], ["Lu", 0.9764, 0.6152, 0.6055], ["Lu", 0.6767, 0.6173, 0.6362], ["Lu", 0.053, 0.4074, 0.7776], ["Al", 0.6304, 0.9071, 0.5356], ["O", 0.0334, 0.7624, 0.9479], ["Lu", 0.0592, 0.4674, 0.8795], ["O", 0.2194, 0.9142, 0.8737], ["O", 0.5328, 0.5654, 0.82], ["O", 0.605, 0.0279, 0.5058], ["O", 0.3492, 0.3463, 0.8799], ["Al", 0.7836, 0.7771, 0.8589], ["O", 0.8161, 0.7131, 0.8124], ["Lu", 0.1832, 0.7919, 0.5867]]}, "definitions": "The barrier for holes is the channel's valence edge less the insulator's, and that for electrons is the insulator's conduction edge less the channel's. By our own rule, the glass's valence edge passes over one filled level for every 20 anions, which in oxides usually puts it 0.2 to 0.7 eV under the highest, and with nitrogen can put it further. Its conduction edge passes over up to as many empty levels that are spread over fewer than ten atoms.", "run_times": ["r²SCAN and HSE06 on the channel's crystal in our DFT code (8 atoms): 52 s on 16 vCPUs (AMD EPYC).", "melt, quench and vibrations of the glass with PET-MAD, 6 runs (110 atoms): 2,992 to 3,443 s each on 4 vCPUs (AMD EPYC).", "r²SCAN relaxation of the glass in our DFT code, 6 runs (110 atoms): 153 to 963 s each on 16 vCPUs (AMD EPYC, Intel Xeon).", "levels of the glass in our DFT code, once with HSE06 and twice with dielectric-dependent PBE0, 6 runs (110 atoms): 305 to 1,086 s each on 16 vCPUs (AMD EPYC, Intel Xeon).", "melt and quench of the insulator on the channel with PET-MAD, 10 runs (265 atoms): 552 to 3,161 s each on 16 vCPUs (AMD EPYC, Intel Xeon).", "r²SCAN relaxation of the stack in our DFT code, 10 runs (265 atoms): 304 to 1,078 s each on 16 vCPUs (AMD EPYC, Intel Xeon)."]}